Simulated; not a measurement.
{"formula": "BaYb2CuO5", "space_group": "Pnma", "property": "relaxed structure and ground state", "method": {"name": "PBEsol", "program": "dft", "in_general": "The crystal is relaxed with density functional theory in a plane-wave PAW code, using PBEsol, a GGA functional, with spin. DFT starts from a learned potential's guess (PET-MAD or PET-OMat) where that lies near the starting structure, and from the starting structure too where the guess goes far. A few collinear magnetic orders are tried wherever a moment survives, and the relaxation keeps the starting symmetry unless such an order lowers it. All this is at 0 K, for perfectly ordered crystals, without zero-point energy, spin–orbit coupling, a Hubbard U or long-range dispersion forces.", "caveats": ["PBEsol puts Yb's filled 4f levels too high, which narrows the gap of a compound of divalent Yb or closes it, and its volume can be 10% too small.", "The ground state's runs didn't search the filling of the open d or f shell, so a state of lower energy, perhaps with a gap, may have been missed."]}, "notes": ["PBEsol puts Yb's filled 4f levels too high, which narrows the gap of a compound of divalent Yb or closes it, and its volume can be 10% too small."], "values": {"volume_Å3_per_atom": 13.03, "density_g_per_cm3": 8.88, "formation_energy_eV_per_atom": -2.473, "band_gap_eV": 0.0, "magnetic_order": "ferromagnetic", "net_spin_moment_μB_per_formula_unit": 1.1, "largest_atomic_spin_moment_μB": 0.69}, "structure": {"cell": {"a": 11.944, "b": 5.55, "c": 7.073}, "sites": [["Ba", "4c", 0.0967, 0.25, 0.0664], ["Yb", "4c", 0.2123, 0.25, 0.6123], ["Yb", "4c", 0.4262, 0.25, 0.8925], ["Cu", "4c", 0.3391, 0.25, 0.2798], ["O", "4c", 0.4002, 0.25, 0.58], ["O", "8d", 0.0673, 0.5089, 0.6661], ["O", "8d", 0.2293, 0.0057, 0.3531]], "relaxed_in": "PBEsol", "starting_structure": "a measured one from the Crystallography Open Database", "before_relaxation": {"space_group": "Pnma", "cell": {"a": 12.065, "b": 5.615, "c": 7.057}, "sites": [["Ba", "4c", 0.0952, 0.25, 0.0708], ["Yb", "4c", 0.2116, 0.25, 0.6176], ["Yb", "4c", 0.4262, 0.25, 0.8972], ["Cu", "4c", 0.3406, 0.25, 0.2874], ["O", "4c", 0.3989, 0.25, 0.5847], ["O", "8d", 0.0671, 0.5065, 0.6649], ["O", "8d", 0.2279, 0.0025, 0.3594]]}}, "measured": ["Measured at an unlisted temperature: a = 12.065 Å, b = 5.615 Å and c = 7.057 Å (Salinas-Sanchez et al., Journal of Solid State Chemistry, 1992; COD 1006056). The relaxed volume is 1.9% smaller. In the measured cell, the relaxed fractional coordinates put every atom within 0.06 Å of its measured place."], "notes_on_the_results": {"notes": ["Relaxed BaYb₂CuO₅: space group Pnma, 36 atoms in the primitive cell, 13.03 Å³ per atom, 8.88 g/cm³", "Neighbours: Ba has 11 O at 2.57 to 3.19 Å. Yb1 has 7 O at 2.26 to 2.32 Å. Yb2 has 7 O (1 at 2.23, 2 at 2.25 and 4 at 2.35 Å) and 1 Cu at 2.93 Å. Cu has 5 O (2 at 1.92, 2 at 1.96 and 1 at 2.25 Å) and 2 Yb at 2.80 and 2.93 Å [CuO₅ square pyramid]. O1 has 2 Yb at 2.23 and 2.26 Å, 1 Cu at 2.25 Å and 3 Ba (1 at 2.57 and 2 at 2.78 Å). O2 and O3 have 1 Cu at 1.92 to 1.96 Å, 3 Yb at 2.25 to 2.35 Å and 2 Ba at 2.91 to 3.19 Å. The shortest Yb–Yb distance is 3.23 Å, Ba–Cu 3.26 Å, Ba–Yb 3.50 Å and Ba–Ba 3.73 Å.", "Formation energy: −2.473 eV per atom, from bcc Ba (space group Im-3m), fcc Yb (space group Fm-3m), fcc Cu (space group Fm-3m) and O₂ molecules.", "Magnetism: ferromagnetic, with a net moment of 1.10 μB per formula unit (μ₀M = 0.110 T). The moments within atomic spheres, whose radii are about 0.4 of each atom's shortest bond and so grow with it, are Yb1 0.69, Yb2 0.57, Cu −0.19, O1 0.07 μB.", "This is the lowest state found from 52 collinear starts. On the structure relaxed from parallel spins, rougher runs with fewer k-points give the states these energies in meV per Yb, by the share of pairs that are opposed: parallel, 0; none of Yb1–Yb2 at 3.23 Å, all at 3.42 Å and all of Yb1–Yb1 at 6.00 Å (no moment on Cu), +6.1; none of Cu–Cu at 4.97 Å, half of Yb1–Yb2 at 3.23 Å, half at 3.42 Å, all of Yb1–Yb1 at 6.00 Å and half of Cu–Yb1 at 2.80 Å, +8.3; all of Cu–Cu at 4.97 Å, half of Yb1–Yb2 at 3.23 Å, half at 3.42 Å, all of Yb1–Yb1 at 6.00 Å and half of Cu–Yb1 at 2.80 Å, +10.1. With the full k-points, and relaxed only where that promised a gain, the best other state lies 5.7 meV per Yb higher. The list leaves out further states, from +9.1 up.", "Band gap (PBEsol): none, so it is a metal. The density of states at the Fermi level, averaged over about 0.1 eV, is 1.46 per eV per atom. Its spin polarisation is 92%, in favour of the minority spin. It isn't a half-metal: the majority spin has a gap of 0.19 eV, but the Fermi level lies 0.14 eV above it."]}, "run_times": {"this_calculation": ["The learned potential PET-MAD, first guess at the structure, which DFT may not use (36 atoms): 11 s on 4 vCPUs (Intel Xeon).", "PBEsol single point, 2 runs (36 atoms): 28 s (48 k-points, light settings) and 3.8 min (16 k-points, spin-polarised) on 4 vCPUs (AMD EPYC).", "PBEsol single point, 52 runs (spin-polarised): from 53 s to 17 min (both of those: 36 atoms, 48 k-points, light settings) on 16 vCPUs, summing to 5.3 h.", "PBEsol single point, 3 runs (spin-polarised): from 7.5 min (72 atoms, 24 k-points, light settings) to 38 min (36 atoms, 180 k-points) on 32 vCPUs, summing to 61 min.", "PBEsol relaxation (36 atoms, 105 k-points, spin-polarised, 8 steps): 7.9 min on 16 vCPUs (AMD EPYC).", "PBEsol single point, with its SCF unconverged, 3 runs (spin-polarised): from 3.8 min (36 atoms, 48 k-points, light settings) to 7.4 min (36 atoms, 180 k-points) on 16 vCPUs (AMD EPYC), summing to 17 min.", "PBEsol single point with band energies, 2 runs (36 atoms, 180 k-points, spin-polarised): 7.1 min (bands at 16 k-points) and 9.9 min (bands at 110 k-points) on 16 vCPUs (Intel Xeon).", "Together these used 129 vCPU-hours."]}}